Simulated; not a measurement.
{"formula": "BaAg2Zn3", "space_group": "P6/mmm", "property": "plasma frequency and Fermi velocity", "method": {"name": "r²SCAN", "program": "The DFT code and BoltzTraP2 26.3.1", "known_error": "In our tests on 28 metals, its plasma frequencies missed the measured ones by 13% in the median and were mostly too high, most of all in the magnets Fe and FeSn, at 1.7 and 2.6 times the measured."}, "notes": ["BoltzTraP2 interpolated the bands from 330 irreducible k-points. The sums over the Fermi surface are at 300 K, without spin–orbit coupling. The plasma frequency is Drude's, unscreened. All electrons are taken to have one mean free path λ, which isn't calculated. Correlations that make electrons heavier are left out."], "structure": {"cell": {"a": 5.74, "c": 4.428}, "sites": [["Ba", "1a", 0, 0, 0], ["Ag", "2c", "1/3", "2/3", 0], ["Zn", "3g", 0.5, 0, 0.5]], "relaxed_in": "r²SCAN", "starting_structure": "a calculated one from the Alexandria database"}, "values": {"plasma_frequency_eV": 5.43, "rms_fermi_velocity_1e5_m_per_s": 7.0, "resistivity_times_mean_free_path_1e-16_ohm_m2": 12.9, "lowest_plasma_frequency_eV": 4.67, "highest_plasma_frequency_eV": 6.71, "resistivity_times_mean_free_path_along_best_axis_1e-16_ohm_m2": 9.19, "resistivity_times_mean_free_path_along_worst_axis_1e-16_ohm_m2": 16.3}, "ground_state": {"method": "r²SCAN", "program": "dft", "energy_above_hull_meV_per_atom": 70, "magnetic_order": "none"}, "notes_on_the_results": {"notes": ["The plasma frequency is 4.67 eV in the ab plane and 6.71 along c, with a root mean square of 5.43. On their own k-mesh, these sums have 0.49 states per eV and atom at the Fermi level.", "The resistivity times λ is 16.3 × 10⁻¹⁶ Ω m² in the ab plane and 9.19 along c, with a harmonic mean of 12.9.", "The remaining notes are on the crystal's structure and ground state.", "Another structure of this formula, one from Alexandria in space group Cmcm, lies 36 meV per atom below the crystal."]}, "run_times": {"this_property": ["r²SCAN single point with band energies, 2 runs (6 atoms, 441 k-points): 16 s (bands at 60 k-points) and 19 s (bands at 152 k-points) on 4 vCPUs (Intel Xeon).", "r²SCAN single point with band energies, 3 runs (6 atoms, 441 k-points): from 6 s (bands at 330 k-points) to 11 s (bands at 320 k-points) on 16 vCPUs (AMD EPYC), summing to 26 s.", "BoltzTraP2, band interpolation and Boltzmann transport, 3 runs (6 atoms, 4 bands): from 9 s (330 irreducible k-points) to 11 s (152 irreducible k-points) on 4 vCPUs (AMD EPYC), summing to 30 s.", "Together these used 11 vCPU-minutes."]}}